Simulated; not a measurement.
{"conductor": "Al3Ti (D022)", "grain_boundary": "asymmetric 71° boundary (1 0 1)/(-4 3 -5)", "series": ["Asymmetric high-angle grain boundaries in Al3Ti (D022)"], "method_of_the_energies": "Plane-wave PAW DFT in our DFT code, at 0 K, without vibrations or spin–orbit coupling. The periodic cell has 184 atoms, and two boundaries about 16 Å apart, which an inversion makes alike. r²SCAN relaxed its atoms (to 0.015 eV/Å, on a coarser mesh, and without the program's test for saddles) and its third vector. The energies are single points on a mesh of 22 k-points in the whole zone, in a single layer along the normal, with a Gaussian smearing of 0.15 eV extrapolated to none, and with the search for lower electronic states on. Those in PBEsol and RPBE are on r²SCAN's structures, scaled evenly to each method's own bulk volume. The plane waves fade out smoothly around 450 eV in r²SCAN, 450 eV in PBEsol and 450 eV in RPBE. The boundary's energy is the excess over the perfect crystal, on the same k-points in the plane, so that much of their error cancels.", "method_of_the_resistance": "Landauer transmission at zero bias between two semi-infinite perfect crystals, from plane-wave PAW DFT in our DFT code, in r²SCAN, PBEsol and LAK (the meta-GGA of Lebeda, Aschebrock and Kümmel), all on one structure. The junction's potential comes from a slab of 266 atoms, with about 15 Å or more of each crystal, k-points that span 38 Å or more, a Gaussian smearing of 0.1 eV and no search for lower electronic states. Each crystal's potential comes from a bulk run of its own. The plane waves fade out smoothly around 360 eV in r²SCAN, 330 eV in PBEsol and 570 eV in LAK. The conductance per area, G, is averaged over the electrons' energies at 300 K, with the atoms at rest, and is summed over 58 inequivalent k-points in r²SCAN, on a fixed mesh of 14×8. With G₁ and G₂ the perfect crystals' ballistic conductances, the specific resistance is 1/G − (1/G₁ + 1/G₂)/2, a formula that takes the arriving electrons' directions to be randomised. 1 fΩ m² is 10⁻¹⁵ Ω m². The junction is one boundary of the periodic cell, cut midway to the next on each side, and not relaxed again. The program's second, refined self-consistent run was left out.", "structure_found_by": "Learned potentials only proposed the structures. 4 independent searches, and one more from their best, made 29,657 trials on the learned NEP89 and PET-MAD-XS, many with annealing, that varied the grains' slide and the boundary's number of atoms, and exchanged unlike atoms, at the crystal's own composition. The learned PET-MAD ranked the best, and another learned potential annealed the lowest again. r²SCAN relaxed 14 candidates, and this is the lowest that ended soundly, as the relaxation's mesh ranked them. No larger repeat was tried, and the search kept the boundary to a layer about 10 Å thick.", "tests": "These tests began from our usual meshes, which have a single layer of k-points along the normal. We tested one randomly drawn high-angle boundary in each of nine conductors, in r²SCAN. Grains about 1.7 times as thick changed the energy by at most 3%. Outside MoSi2, they changed the resistance by 4% in Cu and by under 2% in the rest. In six, 18 Å of each crystal in place of 11, and a finer sum over k-points, each changed the resistance by under 1%. MoSi2's changed by 7% with a longer slab and by 2% with a finer sum. Searches twice as long, from other seeds, changed the energy by at most 1.9% for eight boundaries in elemental metals and eight in compounds, but two of their resistances by 5 and 9%. For one boundary each in CoAl, RhAl, IrAl, NiSi and NiSi2, 22 Å of each crystal in place of 15 changed the resistance by at most 0.4%, though a crystal's potential had strayed by up to 0.5 eV. On 15 ordered grain boundaries in 11 conductors, 25 Å of each crystal in the slab changed the resistance by at most 0.5%. As a second code, SIESTA with TBtrans repeated 21 of our smaller general boundaries and faults in PBEsol, on the same structures and by the same formula. Of those, 9 had guests, and all were drawn at random. Our DFT code's whole resistance differed from SIESTA's by a median 0.9%, and by at most 19%.", "lab_check": "We found no usable measurement of the resistance of a boundary or fault in such a compound. On elemental metals' clean boundaries this method missed its lab check, as in earlier studies, since real polycrystals resisted up to several times as much. These energies haven't been compared with measurements.", "geometry": {"chosen": "At random, from the boundaries with unlike planes on the two sides that fit a small periodic cell, are turned by over 15° and lie over 10° from a symmetric one. Those angles are the ordered crystal's, and not its underlying fcc lattice's. Boundaries whose cell can't have both a centre of inversion and the crystal's composition were passed over. It stands for a general boundary, but isn't a draw from a real film's.", "lower grain": {"plane": "(1 0 1)", "along_x": "[1 -3 -1]"}, "upper grain": {"plane": "(-4 3 -5)", "along_x": "[-1 -3 -1]"}, "disorientation_deg": 71, "that_smallest_equivalent_rotation's_axis_from_the_boundary's_normal_deg": 30, "largest_strain_of_either_grain_in_the_plane_percent": 0.04, "r²SCAN_lattice_constants_A": [3.825, 3.825, 8.561]}, "energy_J_m2": {"r²SCAN": 1.43, "PBEsol": 1.38, "RPBE": 1.24}, "resistance": {"r²SCAN": {"specific_resistance_fOhm_m2": 2.72, "conductance_per_fOhm_m2": 0.2168, "perfect_crystal's_ballistic_conductance_per_fOhm_m2": {"lower grain": 0.543, "upper grain": 0.514}, "percent_of_channels_reflected": {"lower grain": 60.1, "upper grain": 57.8}, "percent_that_must_reflect_for_want_of_a_channel_at_the_same_wavevector_of_this_cell": {"lower grain": 15.0, "upper grain": 10.0}, "change_in_the_resistance_on_every_other_k_point_percent": -0.4}, "PBEsol": {"specific_resistance_fOhm_m2": 2.7, "conductance_per_fOhm_m2": 0.2173, "perfect_crystal's_ballistic_conductance_per_fOhm_m2": {"lower grain": 0.54, "upper grain": 0.511}, "percent_of_channels_reflected": {"lower grain": 59.8, "upper grain": 57.4}, "percent_that_must_reflect_for_want_of_a_channel_at_the_same_wavevector_of_this_cell": {"lower grain": 15.0, "upper grain": 10.0}, "change_in_the_resistance_on_every_other_k_point_percent": -0.4}, "LAK": {"specific_resistance_fOhm_m2": 2.7, "conductance_per_fOhm_m2": 0.2176, "perfect_crystal's_ballistic_conductance_per_fOhm_m2": {"lower grain": 0.543, "upper grain": 0.515}, "percent_of_channels_reflected": {"lower grain": 59.9, "upper grain": 57.7}, "percent_that_must_reflect_for_want_of_a_channel_at_the_same_wavevector_of_this_cell": {"lower grain": 15.0, "upper grain": 10.0}, "change_in_the_resistance_on_every_other_k_point_percent": -0.3}}, "its_range_across_methods_as_percent_of_their_mean": 0.8, "resistivity_that_one_such_boundary_across_a_line_every_10_nm_would_add_uOhm_cm": {"r²SCAN": 27.2, "PBEsol": 27.0, "LAK": 27.0}, "resistance_over_that_of_a_wall_that_scatters_every_electron_at_random": {"r²SCAN": 1.4, "PBEsol": 1.4, "LAK": 1.4}, "copper_by_the_same_methods": {"of": "the mean of six asymmetric high-angle grain boundaries", "specific_resistance_fOhm_m2": {"r²SCAN": 0.185, "PBEsol": 0.184, "LAK": 0.19}, "this_one's_over_that": {"r²SCAN": 15, "PBEsol": 15, "LAK": 14}}, "another_form_of_this_boundary": {"about": "In r²SCAN, the next form, as the relaxation's mesh ranked them.", "energy_J_m2": 1.43, "specific_resistance_fOhm_m2": 2.64}, "the_boundary": {"about": "In r²SCAN, against the perfect crystal with as many atoms. An atom is disturbed if its dozen or so nearest neighbours lie, as a root mean square, over 0.27 Å from their places on either side, where one of the wrong element counts as missing.", "repeat's_area_A2": 89.7, "excess_volume_A3_per_A2": 0.34, "disturbed_atoms_per_nm2": 37.9, "thickness_of_their_layer_A": 6.4, "change_in_pairs_within_3.35_A_per_nm2": {"Al–Al": -7.8, "Al–Ti": -11.2, "Ti–Ti": 4.5}, "shortest_distances_A": {"Al–Al": {"here": 2.47, "in_the_bulk": 2.7}, "Al–Ti": {"here": 2.57, "in_the_bulk": 2.7}, "Ti–Ti": {"here": 2.82, "in_the_bulk": 3.82}}, "roomiest_hole's_distance_to_its_atoms_A": {"here": 2.22, "in_the_bulk": 1.92}}, "structure": {"repeat_in_the_plane_A": [[7.4091, 0.0, 0.0], [0.0, 12.1012, 0.0]], "lower_crystal": {"fills_the_heights_below_A": -0.436, "vectors_A": [[-2.9636, 2.4202, 0.0], [-4.4455, -2.4202, 0.0], [0.9861, 1.2079, 3.492]], "atoms_A": [["Ti", 4.693, 10.287, -1.746], ["Al", 2.223, 7.261, 0.0], ["Al", 1.976, 9.984, -0.873], ["Al", 3.951, 9.378, 0.873]]}, "atoms_between_A": [["Al", 6.664, 9.693, -0.011], ["Al", 2.223, 7.272, -0.005], ["Al", 3.705, 0.0, 0.0], ["Al", 5.186, 4.83, 0.005], ["Al", 0.745, 2.408, 0.011], ["Al", 6.912, 6.966, 0.854], ["Al", 3.951, 9.388, 0.865], ["Al", 0.99, 11.792, 0.873], ["Al", 2.471, 4.527, 0.875], ["Al", 5.43, 2.111, 0.888], ["Ti", 4.198, 6.661, 1.73], ["Ti", 1.237, 9.088, 1.735], ["Ti", 7.158, 4.231, 1.744], ["Ti", 5.681, 11.493, 1.754], ["Ti", 2.718, 1.799, 1.774], ["Al", 1.475, 6.365, 2.587], ["Al", 5.931, 8.787, 2.602], ["Al", -0.002, 1.491, 2.62], ["Al", 4.441, 3.926, 2.624], ["Al", 2.966, 11.196, 2.636], ["Al", 6.184, 6.077, 3.444], ["Al", 1.737, 3.633, 3.483], ["Al", 3.215, 8.485, 3.483], ["Al", 0.245, 10.895, 3.512], ["Al", 4.685, 1.191, 3.522], ["Al", 3.427, 5.77, 4.316], ["Al", 6.422, 3.283, 4.339], ["Al", 0.517, 8.193, 4.378], ["Al", 4.94, 10.545, 4.406], ["Al", 1.942, 0.898, 4.418], ["Ti", 0.742, 5.505, 5.158], ["Ti", 5.226, 7.864, 5.206], ["Ti", 2.249, 10.309, 5.259], ["Ti", 6.645, 0.595, 5.302], ["Ti", 3.654, 2.98, 5.308], ["Al", 5.399, 5.071, 5.925], ["Al", 0.971, 2.827, 6.091], ["Al", 3.98, 0.289, 6.099], ["Al", 2.546, 7.662, 6.115], ["Al", 6.987, 10.095, 6.118], ["Al", 2.766, 4.999, 6.927], ["Al", 5.657, 2.379, 7.076], ["Al", 7.282, 7.619, 7.148], ["Ti", 1.339, 0.329, 7.157], ["Ti", 4.413, 9.621, 7.261], ["Al", -0.003, 4.899, 7.555], ["Al", 4.734, 6.877, 7.607], ["Al", 1.612, 9.637, 7.855], ["Al", 6.173, 11.794, 8.12], ["Al", 2.9, 2.356, 8.146], ["Al", 3.504, 11.776, 8.586], ["Ti", 4.701, 4.22, 8.827], ["Al", 0.11, 2.67, 8.897], ["Al", 1.904, 4.757, 9.436], ["Al", 6.561, 5.95, 9.624], ["Ti", 1.192, 7.6, 9.74], ["Al", 5.884, 8.531, 9.808], ["Al", 3.809, 6.599, 9.91], ["Al", 3.209, 9.333, 10.037], ["Al", 0.452, 10.226, 10.255], ["Ti", 5.108, 11.114, 10.551], ["Al", 4.448, 1.749, 10.656], ["Al", 7.17, 0.729, 10.705], ["Al", 2.441, 12.07, 10.851], ["Ti", 1.675, 2.638, 11.12], ["Al", 6.385, 3.588, 11.266], ["Al", 3.714, 4.394, 11.512], ["Al", 0.921, 5.407, 11.758], ["Ti", 5.586, 6.326, 11.971], ["Al", 2.863, 7.257, 12.169], ["Al", 0.171, 8.15, 12.215], ["Al", 4.877, 9.014, 12.372], ["Ti", 2.168, 9.944, 12.556], ["Al", 6.856, 10.835, 12.743], ["Al", 4.162, 11.716, 12.968], ["Al", 1.384, 0.562, 13.143], ["Ti", 6.113, 1.444, 13.179], ["Al", 3.416, 2.33, 13.343], ["Al", 0.68, 3.256, 13.587], ["Al", 5.374, 4.164, 13.762], ["Ti", 2.655, 5.087, 13.954], ["Al", 7.33, 6.008, 14.161], ["Al", 4.616, 6.91, 14.362], ["Al", 1.879, 7.835, 14.541], ["Ti", 6.6, 8.724, 14.687], ["Al", 3.894, 9.628, 14.842], ["Al", 1.174, 10.532, 15.026], ["Al", 5.868, 11.445, 15.191], ["Ti", 3.145, 0.254, 15.363], ["Al", 0.421, 1.166, 15.544], ["Al", 5.124, 2.063, 15.667], ["Al", 2.417, 2.965, 15.827], ["Ti", 7.099, 3.876, 16.031], ["Al", 4.378, 4.786, 16.21], ["Al", 1.659, 5.697, 16.407]], "upper_crystal": {"fills_the_heights_above_A": 16.494, "vectors_A": [[7.4091, 0.0, 0.0], [0.0, 12.1012, 0.0], [-3.4572, 3.6299, 0.6984]], "atoms_A": [["Ti", 4.129, 2.671, 18.153], ["Al", 1.659, 5.697, 16.407], ["Al", 1.413, 3.578, 18.327], ["Al", 2.399, 2.975, 15.883]]}}, "run_times": ["r²SCAN relaxation of the bulk, in our DFT code (4 atoms): 11 s on one H100.", "search for the boundary's low forms, on the learned potentials NEP89, PET-MAD-XS and PET-MAD, 5 runs: 5,440 to 5,465 s each on 32 vCPUs (AMD EPYC, Intel Xeon).", "anneals by molecular dynamics, and relaxations with a learned potential, and not DFT, 3 runs (172 to 184 atoms): 340 to 473 s each on one shared H100.", "r²SCAN relaxation of a form of the boundary, in our DFT code, 14 runs (172 to 184 atoms): 10 to 25 s each on one H100.", "r²SCAN single points of the grains' perfect crystals, in our DFT code, 2 runs (4 atoms): 15 to 16 s each on one H100.", "r²SCAN single point of the bicrystal, in our DFT code, 2 runs (176 to 184 atoms): 39 to 56 s each on one H100.", "PBEsol relaxation of the bulk, in our DFT code (4 atoms): 91 s on 16 vCPUs (AMD EPYC).", "PBEsol single point of the bicrystal, in our DFT code (184 atoms): 19 s on one H100.", "PBEsol single points of the grains' perfect crystals, in our DFT code (4 atoms): 15 s on one H100.", "RPBE relaxation of the bulk, in our DFT code (4 atoms): 50 s on 16 vCPUs (Intel Xeon).", "RPBE single point of the bicrystal, in our DFT code (184 atoms): 21 s on one H100.", "RPBE single points of the grains' perfect crystals, in our DFT code (4 atoms): 15 s on one H100.", "r²SCAN transmission in our DFT code, 2 runs (262 to 266 atoms): 89 to 96 s each on one H100.", "PBEsol transmission in our DFT code (266 atoms): 76 s on one H100.", "LAK transmission in our DFT code (266 atoms): 142 s on one H100."]}